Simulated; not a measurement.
{"material": "amorphous SiO₂/largely crystalline HfO₂ with an oxide layer of 50% Nb and 50% Tb", "family": "dipole layers between amorphous silica and largely crystalline hafnia", "design": {"dopant": "Nb", "codopant": "Tb", "share": 50}, "added_cations_1e14_per_cm2": {"Nb": 3.63, "Tb": 3.63}, "method": "Learned potentials made this structure. NEP89 quenched the two films, and PET-MAD relaxed them, and then, with every mass set to 25 u, melted the middle of the stack at 5000 K, held it at 3200 K for 4.5 ps, cooled it to 1400 K in 9 ps and then to 100 K, and relaxed it. r²SCAN in our DFT code at 500 eV (PAW, Γ point, dipole correction) then relaxed it for up to 12 steps, towards 0.12 eV/Å. Atoms tagged 0 stayed where the potentials put them, and those tagged 2 moved as one body. The undoped stacks' and crystalline oxides' values were calculated beforehand in our DFT code, with the same PAW files. A threshold shift is the vacuum step of a blank, which is the same stack with a layer of HfO₂, less this stack's. The learned potential is poor for open 4f shells, so it melted Y in place of Tb, and only the DFT relaxation tells the two apart. There Tb is trivalent, with its 4f electrons held in the core, so their levels are left out of the gap.", "check_against_measurements": "This method missed its check: for six elements, differences between mean shifts were 0.32 V off, where 0.25 was allowed and predicting no change gives 0.44. That supports a large change's direction, and not its size. The other quantities are unchecked. No measured shift was compared for Nb. No measured shift was compared for Tb.", "limits": "There is no silicon channel, gate metal or fixed charge, and the layer was put at the interface by hand. The potentials have no explicit long-range electrostatics. PET-MAD's energies favour large dipoles more than r²SCAN's do, so it probably exaggerates differences between layers. The slab's free faces can set its gap. The melt's height is fixed by an assumed volume for each oxide, which the added thickness mostly repeats.", "note": "This is one small glass. Its step scatters from glass to glass by 0.6 to 1.2 V, depending on the layer, so only the mean of many is a prediction. A state's shares are as our DFT code divides it among the atoms, and another division would give other shares.", "caution": "Some of these results are doubtful; see the notes after them.", "zero_of_the_shifts": "The blank only adds HfO₂ to HfO₂, which should shift nothing, yet its vacuum step lies 0.26 ± 0.05 V from that of the stack with no layer, for an unknown cause. So the zero of these shifts is unsure by about that much, and those from the blank were mostly more negative than the measured ones. This layer's mean shift is negative from the blank and positive from the stack with no layer, so the calculation doesn't show which way it moves a threshold.", "threshold_shift_of_all_cells_V": {"mean": -0.138, "standard_error": 0.072, "cells": 128, "mean_from_the_stack_with_no_layer": 0.127}, "r2SCAN": {"vacuum_step_hafnia_less_silica_eV": -1.551, "slab_gap_eV": 3.192, "highest_filled_state_shares": {"Si": 0.0, "O": 0.94, "Hf": 0.05, "Nb": 0.0, "Tb": 0.01}, "lowest_empty_state_shares": {"Si": 0.02, "O": 0.32, "Hf": 0.02, "Nb": 0.64, "Tb": 0.01}, "threshold_shift_V": -0.541, "largest_force_left_eV_per_angstrom": 0.065, "dopants": {"Nb": {"effective_coordination_number": 5.5, "oxygen_bond_angstrom": 1.971, "share_of_its_oxygens_on_Si": 0.35, "share_of_its_oxygens_on_Hf": 0.7}, "Tb": {"effective_coordination_number": 5.77, "oxygen_bond_angstrom": 2.271, "share_of_its_oxygens_on_Si": 0.36, "share_of_its_oxygens_on_Hf": 0.68}}, "Si_O_Si_bridges": 41, "oxygens_on_one_Si": 14, "O_O_bonds": 0}, "structure_from_the_learned_potentials": {"cell_angstrom": [10.5, 10.5, 30.0], "elements": "Si O Si Si Si O O O O Si O O Si O O O O O Si O O Si O O Si Si O Si O Si O O O O Si O O Si O Si O O O Si Si O Si Si Si O Si O O O Si O O O O O O O O Si O O O O O Si O O O Hf Hf Hf Hf Hf Hf O Hf O Hf O O O O O Hf Hf O O O O Hf O O O Hf O O O O O Hf O O O O Hf Hf Hf Hf O O O O O O O O Hf O Hf O O O Hf O O O O Hf O O O O Hf O Hf O O Hf O Nb O Tb Nb Tb O Tb Nb O O O O O O O O O O Nb O O O O Tb", "tags": "111101100011101111100011001001100010010001111001001111000110010000110111121221211111212122211222211112121211212212112211112112211122112222221222111111111111111111111111", "positions_angstrom": [[8.772, 1.423, 11.658], [7.384, 2.236, 11.719], [6.651, 8.056, 12.216], [2.644, 7.885, 9.561], [8.864, 7.868, 6.571], [10.046, 2.468, 12.13], [8.872, 0.197, 12.698], [5.533, 2.681, 6.908], [7.373, 4.471, 6.268], [2.384, 2.802, 9.124], [1.24, 0.563, 14.157], [9.284, 4.247, 10.508], [5.017, 5.288, 12.059], [10.433, 10.126, 8.799], [3.227, 9.395, 9.442], [8.934, 1.164, 10.081], [9.517, 7.564, 10.351], [3.173, 1.599, 9.878], [8.093, 7.462, 9.659], [9.747, 3.645, 5.62], [7.304, 3.575, 8.712], [9.928, 2.061, 6.0], [5.762, 6.691, 12.404], [10.138, 9.064, 16.014], [4.35, 5.27, 9.028], [6.373, 3.944, 7.419], [2.115, 7.62, 11.034], [0.784, 9.171, 7.787], [3.167, 4.187, 8.909], [2.017, 5.065, 13.275], [0.841, 4.89, 12.005], [6.188, 0.344, 5.89], [8.029, 0.079, 7.735], [1.421, 7.861, 8.473], [0.126, 3.679, 11.149], [2.064, 2.247, 7.661], [4.922, 0.519, 8.242], [4.827, 10.497, 12.357], [10.311, 8.581, 6.65], [8.949, 4.845, 6.401], [3.718, 6.763, 9.108], [9.126, 0.751, 15.293], [8.012, 8.109, 13.114], [8.424, 4.634, 9.213], [4.051, 0.262, 9.557], [1.906, 10.106, 7.104], [2.13, 1.106, 6.527], [6.299, 2.556, 12.877], [5.07, 1.144, 6.742], [5.334, 5.141, 7.76], [2.662, 10.374, 14.314], [5.819, 9.317, 12.827], [5.063, 0.075, 10.775], [7.579, 5.919, 9.647], [7.746, 10.481, 6.129], [3.649, 1.097, 5.944], [9.071, 6.394, 5.896], [5.046, 4.988, 10.47], [5.097, 1.497, 12.889], [9.815, 1.931, 7.629], [0.899, 1.515, 5.529], [3.332, 10.157, 12.853], [9.45, 4.824, 7.958], [9.256, 0.728, 8.568], [8.181, 7.773, 8.056], [7.981, 8.925, 5.69], [2.462, 8.893, 15.069], [5.818, 4.08, 12.784], [8.751, 1.072, 5.412], [6.597, 9.549, 16.875], [6.998, 8.233, 10.616], [1.087, 3.084, 10.037], [1.776, 6.214, 20.852], [7.071, 9.086, 24.159], [10.393, 4.314, 17.062], [8.821, 6.502, 23.06], [5.318, 1.25, 23.057], [3.375, 4.81, 20.452], [5.319, 6.499, 23.061], [9.219, 4.28, 18.645], [7.27, 5.092, 20.476], [6.208, 3.194, 16.92], [8.56, 2.386, 19.528], [1.724, 3.842, 14.225], [1.818, 10.381, 24.528], [8.959, 3.74, 20.987], [0.074, 5.093, 22.581], [1.654, 0.22, 17.577], [0.07, 9.088, 24.16], [1.819, 6.5, 23.064], [0.066, 10.342, 22.576], [9.913, 9.49, 18.625], [1.941, 0.824, 20.782], [3.568, 10.338, 22.573], [0.07, 3.836, 24.162], [7.071, 2.363, 22.77], [1.817, 2.687, 24.585], [5.328, 5.855, 20.821], [8.819, 7.736, 19.206], [0.092, 6.118, 16.106], [8.939, 6.317, 20.872], [8.821, 7.937, 24.587], [0.078, 6.744, 18.925], [5.319, 10.378, 24.53], [6.993, 10.106, 20.54], [0.071, 7.619, 22.769], [1.723, 3.637, 20.764], [7.074, 2.263, 14.244], [8.818, 10.379, 24.534], [3.684, 10.225, 20.438], [8.821, 1.251, 23.059], [3.57, 9.086, 24.158], [0.034, 10.32, 20.433], [1.819, 7.94, 24.588], [4.003, 3.36, 19.206], [3.967, 0.74, 18.56], [7.072, 10.336, 22.574], [3.569, 7.612, 22.772], [5.389, 8.899, 20.544], [8.683, 8.943, 20.743], [10.462, 1.479, 19.196], [5.49, 2.134, 18.509], [0.069, 2.37, 22.767], [3.232, 9.671, 16.973], [8.98, 3.599, 15.614], [7.07, 7.613, 22.77], [8.816, 5.128, 24.531], [10.229, 0.418, 17.178], [8.788, 0.953, 20.997], [0.657, 2.452, 16.672], [5.32, 2.686, 24.584], [3.566, 5.086, 22.578], [0.105, 4.855, 20.328], [6.702, 3.426, 19.599], [7.067, 5.087, 22.576], [3.569, 2.363, 22.77], [5.318, 5.128, 24.534], [3.568, 3.835, 24.161], [8.821, 2.687, 24.587], [1.817, 1.252, 23.056], [1.302, 4.418, 18.469], [5.32, 7.938, 24.584], [7.07, 3.834, 24.159], [1.819, 5.13, 24.54], [0.88, 7.654, 15.45], [1.449, 8.784, 20.43], [2.019, 2.27, 18.799], [1.877, 7.445, 19.174], [0.304, 7.274, 11.945], [5.153, 8.771, 16.924], [5.292, 7.458, 18.927], [7.586, 2.331, 16.04], [3.396, 8.795, 18.937], [3.418, 6.246, 18.966], [6.39, 0.656, 16.744], [7.514, 9.077, 15.601], [7.227, 8.988, 18.33], [10.422, 8.42, 13.786], [7.245, 6.444, 18.938], [3.614, 0.491, 15.475], [8.697, 1.796, 17.53], [1.551, 6.506, 13.866], [8.896, 9.486, 14.314], [1.872, 7.882, 17.187], [5.226, 0.966, 20.948], [7.029, 1.015, 19.19], [3.484, 5.212, 12.617], [0.201, 2.335, 14.444]]}, "structure_after_r2SCAN": {"cell_angstrom": [10.5, 10.5, 30.0], "elements": "Si O Si Si Si O O O O Si O O Si O O O O O Si O O Si O O Si Si O Si O Si O O O O Si O O Si O Si O O O Si Si O Si Si Si O Si O O O Si O O O O O O O O Si O O O O O Si O O O Hf Hf Hf Hf Hf Hf O Hf O Hf O O O O O Hf Hf O O O O Hf O O O Hf O O O O O Hf O O O O Hf Hf Hf Hf O O O O O O O O Hf O Hf O O O Hf O O O O Hf O O O O Hf O Hf O O Hf O Nb O Tb Nb Tb O Tb Nb O O O O O O O O O O Nb O O O O Tb", "tags": "111101100011101111100011001001100010010001111001001111000110010000110111121221211111212122211222211112121211212212112211112112211122112222221222111111111111111111111111", "positions_angstrom": [[8.851, 1.366, 11.679], [7.475, 2.178, 11.813], [6.764, 8.058, 12.199], [2.64, 7.883, 9.564], [8.864, 7.868, 6.571], [10.118, 2.424, 12.13], [9.019, 0.134, 12.706], [5.533, 2.681, 6.908], [7.373, 4.471, 6.268], [2.384, 2.802, 9.124], [1.4, 0.396, 14.236], [9.31, 4.247, 10.526], [5.109, 5.294, 12.037], [10.433, 10.126, 8.799], [3.211, 9.403, 9.472], [8.95, 1.161, 10.087], [9.583, 7.538, 10.293], [3.192, 1.61, 9.886], [8.14, 7.452, 9.647], [9.747, 3.645, 5.62], [7.304, 3.575, 8.712], [9.928, 2.061, 6.0], [5.835, 6.712, 12.387], [10.291, 8.922, 16.032], [4.35, 5.27, 9.028], [6.373, 3.944, 7.419], [2.109, 7.577, 11.032], [0.784, 9.171, 7.787], [3.167, 4.187, 8.909], [2.124, 4.98, 13.259], [0.919, 4.82, 12.005], [6.188, 0.344, 5.89], [8.029, 0.079, 7.735], [1.421, 7.861, 8.473], [0.148, 3.645, 11.148], [2.064, 2.247, 7.661], [4.922, 0.519, 8.242], [4.938, 10.485, 12.348], [10.311, 8.581, 6.65], [8.949, 4.845, 6.401], [3.718, 6.763, 9.108], [9.252, 0.618, 15.302], [8.156, 8.038, 13.059], [8.437, 4.624, 9.22], [4.059, 0.259, 9.566], [1.906, 10.106, 7.104], [2.13, 1.106, 6.527], [6.359, 2.551, 12.919], [5.07, 1.144, 6.742], [5.334, 5.141, 7.76], [2.833, 10.214, 14.348], [6.015, 9.371, 12.815], [5.1, 0.053, 10.759], [7.609, 5.915, 9.668], [7.746, 10.481, 6.129], [3.649, 1.097, 5.944], [9.071, 6.394, 5.896], [5.086, 4.997, 10.451], [5.144, 1.504, 12.865], [9.815, 1.931, 7.629], [0.899, 1.515, 5.529], [3.48, 10.044, 12.872], [9.45, 4.824, 7.958], [9.256, 0.728, 8.568], [8.181, 7.773, 8.056], [7.981, 8.925, 5.69], [2.638, 8.72, 15.078], [5.93, 4.089, 12.752], [8.751, 1.072, 5.412], [6.822, 9.359, 16.886], [7.073, 8.252, 10.602], [1.073, 3.059, 10.008], [2.049, 5.994, 20.87], [7.35, 8.837, 24.174], [10.583, 4.136, 17.095], [9.1, 6.253, 23.076], [5.598, 1.001, 23.073], [3.648, 4.596, 20.47], [5.598, 6.251, 23.077], [9.446, 4.101, 18.696], [7.551, 4.869, 20.488], [6.47, 3.017, 17.047], [8.823, 2.162, 19.567], [1.875, 3.728, 14.18], [2.097, 10.132, 24.544], [9.24, 3.508, 21.019], [0.353, 4.844, 22.596], [1.873, 0.028, 17.561], [0.35, 8.84, 24.175], [2.098, 6.251, 23.08], [0.346, 10.094, 22.591], [10.162, 9.299, 18.643], [2.207, 0.59, 20.79], [3.847, 10.089, 22.589], [0.349, 3.588, 24.177], [7.35, 2.114, 22.785], [2.097, 2.438, 24.601], [5.601, 5.634, 20.828], [9.087, 7.522, 19.215], [0.255, 5.97, 16.143], [9.222, 6.092, 20.892], [9.1, 7.689, 24.602], [0.336, 6.524, 18.937], [5.598, 10.13, 24.546], [7.269, 9.867, 20.561], [0.35, 7.37, 22.785], [1.992, 3.417, 20.748], [7.063, 2.29, 14.334], [9.097, 10.13, 24.55], [3.948, 10.008, 20.442], [9.1, 1.002, 23.075], [3.849, 8.837, 24.174], [0.306, 10.11, 20.444], [2.099, 7.691, 24.604], [4.266, 3.15, 19.235], [4.206, 0.522, 18.576], [7.351, 10.087, 22.59], [3.848, 7.364, 22.788], [5.649, 8.68, 20.533], [8.943, 8.701, 20.763], [10.719, 1.268, 19.207], [5.75, 1.9, 18.596], [0.348, 2.122, 22.782], [3.448, 9.469, 16.982], [9.171, 3.427, 15.622], [7.35, 7.364, 22.786], [9.096, 4.88, 24.547], [10.446, 0.258, 17.194], [9.064, 0.713, 21.018], [0.862, 2.28, 16.662], [5.599, 2.438, 24.599], [3.845, 4.837, 22.594], [0.368, 4.637, 20.351], [6.964, 3.182, 19.685], [7.346, 4.838, 22.591], [3.848, 2.115, 22.786], [5.597, 4.879, 24.549], [3.848, 3.586, 24.177], [9.1, 2.438, 24.603], [2.096, 1.003, 23.071], [1.525, 4.216, 18.452], [5.599, 7.689, 24.6], [7.349, 3.586, 24.175], [2.099, 4.881, 24.556], [1.037, 7.516, 15.481], [1.696, 8.55, 20.448], [2.273, 2.075, 18.771], [2.129, 7.228, 19.183], [0.298, 7.162, 11.935], [5.379, 8.589, 16.932], [5.556, 7.23, 18.904], [7.775, 2.163, 16.068], [3.636, 8.576, 18.939], [3.659, 6.029, 18.975], [6.629, 0.468, 16.783], [7.698, 8.9, 15.576], [7.484, 8.769, 18.309], [10.575, 8.321, 13.802], [7.527, 6.232, 18.959], [3.823, 0.301, 15.49], [8.936, 1.656, 17.556], [1.653, 6.396, 13.891], [9.054, 9.372, 14.305], [2.08, 7.688, 17.19], [5.491, 0.749, 20.946], [7.315, 0.774, 19.217], [3.58, 5.183, 12.599], [0.361, 2.202, 14.431]]}, "notes_on_the_results": {"known_limit": "Where our DFT code holds a lanthanide's 4f shell in the core, it uses pslibrary's PAW files with an added f projector. That projector was set by agreement with VASP, so a repeat in VASP isn't wholly independent. "}, "run_times": ["melt and quench of 2 cells with the learned potential PET-MAD, 64 runs (168 atoms): 2,110 to 5,756 s each on 4 vCPUs (AMD EPYC, Intel Xeon).", "r²SCAN relaxation in our DFT code, 128 runs (168 atoms): 141 to 1,227 s each on 16 vCPUs (AMD EPYC, Intel Xeon).", "HSE06 single point in our DFT code, 4 runs (168 atoms): 643 to 1,823 s each on 16 vCPUs (AMD EPYC, Intel Xeon)."]}